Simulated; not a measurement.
{"formula": "ErPdGe", "space_group": "Imm2", "property": "orbital make-up of the electronic states", "method": {"name": "r²SCAN, with Löwdin's projections of the states", "program": "our DFT code", "known_error": "In our tests on 61 crystals, our DFT code and VASP agreed within 0.05 eV on a centre and 1 point on a share nine times in ten, but another choice of orbitals often changes a share by 10 to 60% of itself, and typically moves a centre by 0.1 eV, or by 0.3 for an early metal's d and 0.7 for a metal's p."}, "notes": ["Our DFT code projects the states on free atoms' orbitals, made orthogonal by Löwdin's method, and our own script averages over energy, so counts and shares are approximate.", "A shell's centre is the mean energy of the middle 80% of its filled states, over all its element's atoms, and its marks are the means around their 10% and 90% points. Its count includes its share of the bonds, so a formally empty shell has one too.", "Energies are from the Fermi level, and states are counted down to −12 eV, or −17 for Er 5d, Ge 4s and Ge 4p. A shell may have gaps between its marks, so its centre is a mean and needn't be a level. Weight in a distant band can pull a mark far out, and the centre too.", "Densities of states are of both spins, and are converged to about 5%, except beside narrow peaks and in dips. Those at the Fermi level are averaged over about 0.1 eV, so beside a steep edge they take in its tail.", "The rest of the states lies in shells that aren't named, such as most elements' outer s, or in no orbital, as between the atoms. Most metals' empty p shells aren't projected on, so their neighbours' counts and shares take in part of that weight.", "The d shell of Er is wide enough to take in part of the neighbours' states, so its weight in the filled states and at the Fermi level can be too high.", "The remaining notes are on the crystal's structure and ground state.", "Er is calculated as trivalent, with its 4f electrons held in the core, so their moment and levels are left out. Its PAW file is pslibrary's, regenerated with an added f projector that was set by agreement with VASP."], "values": {"filled_shells": {"Er 5d": {"electrons_per_atom": 2.0, "centre_eV": -2.8, "lower_mark_eV": -7.5, "upper_mark_eV": -0.5}, "Pd 4d": {"electrons_per_atom": 9.2, "centre_eV": -3.63, "lower_mark_eV": -4.9, "upper_mark_eV": -2.1}, "Ge 4s": {"electrons_per_atom": 1.3, "centre_eV": -9.01, "lower_mark_eV": -10.3, "upper_mark_eV": -4.1}, "Ge 4p": {"electrons_per_atom": 3.1, "centre_eV": -2.99, "lower_mark_eV": -5.2, "upper_mark_eV": -0.7}}, "states_at_the_fermi_level_per_eV_per_atom": 0.35, "mean_states_per_eV_per_atom_in_ranges_from_the_fermi_level": {"−1.5 to 0 eV": 0.51, "−0.3 to 0 eV": 0.31, "0 to 0.3 eV": 0.32, "0 to 1.5 eV": 0.43}, "shares_at_the_fermi_level_percent": {"Er 5d": 38, "Ge 4p": 35, "Pd 4d": 19, "Ge 4s": 1, "the rest": 6}, "states_at_the_fermi_level_per_eV_per_atom_of_its_element": {"Er 5d": 0.4, "Pd 4d": 0.2, "Ge 4s": 0.015, "Ge 4p": 0.37}}, "structure": {"cell": {"a": 4.351, "b": 20.725, "c": 7.548}, "sites": [["Er", "2a", 0, 0, 0], ["Er", "2b", 0, 0.5, 0.0815], ["Er", "4d", 0, 0.1671, 0.0736], ["Er", "4d", 0, 0.3333, 0.9989], ["Pd", "4d", 0, 0.1045, 0.7061], ["Pd", "4d", 0, 0.2673, 0.3653], ["Pd", "4d", 0, 0.4274, 0.7105], ["Ge", "4d", 0, 0.0649, 0.3797], ["Ge", "4d", 0, 0.2363, 0.6943], ["Ge", "4d", 0, 0.407, 0.3781]], "relaxed_in": "r²SCAN", "starting_structure": "a calculated one from the Materials Project"}, "ground_state": {"method": "r²SCAN", "program": "our DFT code", "energy_above_hull_meV_per_atom": 0, "magnetic_order_without_4f_moments": "none"}, "notes_on_the_results": {"notes": ["Within 1.5 eV of the Fermi level the density of states, per eV and atom and averaged over about 0.1 eV, is highest (0.81) at the lower end of that range. Within 1.5 eV of the Fermi level it is lowest (0.21) at +0.40 eV."]}, "run_times": {"this_property": ["Our DFT code, r²SCAN single point with density of states (18 atoms, 8×8×8 k-mesh, 16×16×16 k-mesh for the density of states): 14 min on 16 vCPUs (AMD EPYC)."]}}